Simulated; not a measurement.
{"formula": "Tl2PmDyS4", "space_group": "P2/m", "property": "effective masses", "method": {"name": "r²SCAN+rVV10 without spin–orbit coupling or phonons, as the bare bands' conductivity masses, averaged over each edge's carriers at 300 K", "program": "Our DFT code and BoltzTraP2 26.3.1", "known_error": "We have no test with 4f electrons in the core, and in our tests against HSE06 with spin–orbit coupling, r²SCAN's mean masses were 8% off for the electrons of 12 semiconductors and 13% off for the holes of nine, which were mostly too light."}, "notes": ["A carrier's mass is the harmonic mean over directions.", "The distance to the next band is the least at one k-point, among the states within 0.1 eV of the edge.", "Spin–orbit coupling on its heavy atoms can change the masses markedly.", "Real 4f levels, which are left out, can lie within the gap, and then take the place of a band edge.", "Coordinates of k are in the reciprocal axes of the conventional cell.", "The remaining notes are on the crystal's structure and ground state.", "Pm and Dy are calculated as trivalent, with their 4f electrons held in the core, so those moments and levels are left out. Their PAW files are pslibrary's, regenerated with an added f projector that was set by agreement with VASP.", "The gap in r²SCAN+rVV10 is typically 20 to 30% too narrow, by our tests.", "The ground state's values with spin–orbit coupling are our DFT code's without it, plus the changes that VASP finds in r²SCAN, since our DFT code can't add it with our PAW files that hold 4f electrons in the core."], "structure": {"cell": {"a": 7.013, "b": 4.047, "c": 7.805, "beta": 107.41}, "sites": [["Tl", "1a", 0, 0, 0], ["Tl", "1e", 0.5, 0.5, 0], ["Pm", "1f", 0, 0.5, 0.5], ["Dy", "1g", 0.5, 0, 0.5], ["S", "2m", 0.2416, 0, 0.7044], ["S", "2n", 0.2728, 0.5, 0.2987]], "relaxed_in": "r²SCAN+rVV10", "starting_structure": "a calculated one from the Alexandria database"}, "values": {"electron_mass_mₑ": 1.0, "electron_masses_by_direction_mₑ": {"along a": 0.61, "along b": 0.96, "normal to the ab plane": 4.0}, "electron_density_of_states_mass_mₑ": 1.9, "effective_density_of_conduction_states_at_300_K_per_cm3": 6.4e+19, "conduction_bottom_at": "zone-boundary point k = (0.5, 0.5, −0.5)", "distance_to_the_next_conduction_band_eV": 0.02, "hole_mass_mₑ": 0.36, "hole_masses_by_direction_mₑ": {"normal to the ab plane": 0.21, "along b": 0.55, "along a": 0.55}, "hole_density_of_states_mass_mₑ": 0.38, "effective_density_of_valence_states_at_300_K_per_cm3": 6e+18, "valence_top_at": "zone-boundary point k = (0, 0, 0.5)", "distance_to_the_next_valence_band_eV": 0.73}, "ground_state": {"method": "r²SCAN+rVV10", "program": "our DFT code", "energy_above_hull_meV_per_atom": 3, "magnetic_order_without_4f_moments": "none"}, "run_times": {"this_property": ["Our DFT code, r²SCAN+rVV10 single point with band energies (8 atoms, 48 k-points, bands at 75 k-points): 19 s on 4 vCPUs (Intel Xeon).", "Our DFT code, r²SCAN+rVV10 single point with band energies, 4 runs (8 atoms, 48 k-points): from 7 s (bands at 260 k-points) to 40 s (bands at 320 k-points) on 16 vCPUs (Intel Xeon), summing to 76 s.", "BoltzTraP2, band interpolation and Boltzmann transport (8 atoms, 5 bands, 581 irreducible k-points): 8 s on 4 vCPUs (AMD EPYC).", "Together these used 22 vCPU-minutes."]}}